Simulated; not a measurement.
{"conductor": "Cu (fcc)", "boundary": "Σ9 (11 11 -1)/(-1-11)[1-10] asymmetric tilt boundary", "disorientation_deg": 38.9, "series": ["The resistance of grain boundaries in Cu (fcc): the misorientation of the (114) twin, on other planes through [1-10]", "The resistance of the Σ9 (11 11 -1)/(-1-11)[1-10] asymmetric tilt boundary in cubic conductors"], "method": "Landauer transmission at zero bias between two semi-infinite perfect crystals, from plane-wave PAW DFT in our DFT code, in r²SCAN, PBEsol and LAK (the meta-GGA of Lebeda, Aschebrock and Kümmel), all on one structure. The junction's potential comes from a slab of 259 atoms, with about 15 Å or more of each crystal, k-points that span 38 Å or more, a Gaussian smearing of 0.1 eV and no search for lower electronic states. Each crystal's potential comes from a bulk run of its own. The plane waves fade out smoothly around 450 eV in r²SCAN, 360 eV in PBEsol and 570 eV in LAK. The conductance per area, G, is averaged over the electrons' energies at 300 K, with the atoms at rest, and is summed over 655 inequivalent k-points in r²SCAN, which the program refined. With G₁ and G₂ the perfect crystals' ballistic conductances, the specific resistance is 1/G − (1/G₁ + 1/G₂)/2, a formula that takes the arriving electrons' directions to be randomised. 1 fΩ m² is 10⁻¹⁵ Ω m². In r²SCAN, PBEsol and LAK we left out the program's second self-consistent run, at 300 K and on refined k-points.", "structure_found_by": "The clean boundary is flat, ordered and at 0 K. 2,503 trials on interatomic potentials, ranked by the learned potential PET-MAD, proposed its forms. r²SCAN relaxed the best in a periodic bicrystal, whose boundaries are about 18 Å apart, and this is the lowest that ended soundly, or the simplest that ties with it. It was then set between two perfect crystals at r²SCAN's lattice, which were held at the offset of that bicrystal's grains, and r²SCAN relaxed the 30 Å between them again, in a slab with about 7 Å or more of each.", "tests": "On 15 ordered grain boundaries in 11 conductors, 25 Å of each crystal in the slab changed the resistance by at most 0.5%. Relaxing a region about 10 Å thicker around each of those boundaries changed its resistance by at most 2%. As a second code, SIESTA with TBtrans repeated 200 of our smaller ordered boundaries in PBEsol, on the same structures and by the same formula. Of those, 95 had a guest, and 183 were drawn at random. It gave no result on 2 more. Our DFT code's whole resistance differed from SIESTA's by a median 1.3%, and by at most 20%.", "lab_check": "This method missed its lab check. As a share of what measured polycrystals show for each boundary crossed, which is itself uncertain by up to twofold, the median resistance of clean coincidence boundaries was about 90% in Al, 20% in Cu and 20% in Ni. Against less certain measurements it was about 50% in Au and 80% in Mo. Aluminium's coherent twin resisted 9 times as much as in its one measurement, in each of two programs. Earlier studies by this method missed too, as real boundaries in bulk metals resisted more than the calculated ones.", "results": {"r²SCAN": {"specific_resistance_fOhm_m2": 0.234, "conductance_per_fOhm_m2": 0.902, "perfect_crystal's_ballistic_conductance_per_fOhm_m2": {"lower grain": 1.17, "upper grain": 1.12}, "percent_of_channels_reflected": {"lower grain": 23.0, "upper grain": 19.2}, "percent_that_must_reflect_for_want_of_a_channel_at_the_same_wavevector_of_this_cell": {"lower grain": 7.0, "upper grain": 2.0}, "program's_estimate_of_the_k_sum's_error_in_the_conductance_percent": 0.3}, "PBEsol": {"specific_resistance_fOhm_m2": 0.233, "conductance_per_fOhm_m2": 0.9033, "perfect_crystal's_ballistic_conductance_per_fOhm_m2": {"lower grain": 1.17, "upper grain": 1.12}, "percent_of_channels_reflected": {"lower grain": 23.0, "upper grain": 19.0}, "percent_that_must_reflect_for_want_of_a_channel_at_the_same_wavevector_of_this_cell": {"lower grain": 7.0, "upper grain": 2.0}, "program's_estimate_of_the_k_sum's_error_in_the_conductance_percent": 0.3}, "LAK": {"specific_resistance_fOhm_m2": 0.24, "conductance_per_fOhm_m2": 0.8969, "perfect_crystal's_ballistic_conductance_per_fOhm_m2": {"lower grain": 1.17, "upper grain": 1.12}, "percent_of_channels_reflected": {"lower grain": 23.4, "upper grain": 19.7}, "percent_that_must_reflect_for_want_of_a_channel_at_the_same_wavevector_of_this_cell": {"lower grain": 7.0, "upper grain": 2.0}, "program's_estimate_of_the_k_sum's_error_in_the_conductance_percent": 0.4}}, "range_across_methods_as_percent_of_their_mean": 3.1, "resistivity_that_one_such_boundary_across_a_line_every_10_nm_would_add_uOhm_cm": {"r²SCAN": 2.34, "PBEsol": 2.33, "LAK": 2.4}, "the_boundary": {"about": "In r²SCAN, for the clean boundary in the periodic bicrystal. A bond joins atoms within 3.05 Å. An atom is disturbed if its neighbours lie, as a root mean square, over a tenth of the shortest bond from their places in either grain.", "lattice_constants_A": [3.576, 3.576, 3.576], "energy_J_m2": 0.891, "excess_volume_A3_per_A2": 0.27, "repeat's_area_A2": 49.8, "the_boundary's_plane_is": "no mirror or glide plane", "disturbed_atoms_per_nm2": 42.1, "net_bonds_missing_per_nm2": 20.1, "shortest_distances_A": {"bicrystal": {"Cu–Cu": 2.32}, "bulk": {"Cu–Cu": 2.53}}}, "its_electrons": {"method": "r²SCAN", "percent_reflected_at_0.15_eV_below_the_Fermi_level_at_it_and_0.15_eV_above": [20, 21, 22], "least_and_most_Bader_charge_e": {"between_the_crystals": {"Cu": [-0.06, 0.05]}, "in_the_lower_crystal": {"Cu": 0.0}}}, "structure": {"repeat_in_the_plane_A": [[2.5284, 0.0, 0.0], [-1.2642, 19.7067, 0.0]], "lower_crystal": {"fills_the_heights_below_A": 2.696, "vectors_A": [[-2.5284, 0.0, 0.0], [1.2642, -19.7067, 0.0], [0.0, 3.5683, 0.2294]], "atoms_A": [["Cu", 0.0, 0.0, 8.775]]}, "atoms_between_A": [["Cu", 1.264, 5.753, 2.808], ["Cu", 1.264, 9.323, 3.038], ["Cu", 1.264, 12.898, 3.269], ["Cu", 1.264, 16.47, 3.501], ["Cu", 0.0, 0.327, 3.731], ["Cu", 0.0, 3.886, 3.961], ["Cu", 0.0, 7.45, 4.187], ["Cu", 0.0, 11.03, 4.413], ["Cu", 0.0, 14.611, 4.643], ["Cu", 0.0, 18.178, 4.877], ["Cu", 1.264, 2.024, 5.108], ["Cu", 1.264, 5.578, 5.333], ["Cu", 1.264, 9.153, 5.553], ["Cu", 1.264, 12.745, 5.784], ["Cu", 1.264, 16.324, 6.027], ["Cu", 0.0, 0.169, 6.264], ["Cu", 0.0, 3.711, 6.493], ["Cu", 0.0, 7.274, 6.706], ["Cu", 0.0, 10.869, 6.919], ["Cu", 0.0, 14.465, 7.16], ["Cu", 0.0, 18.029, 7.411], ["Cu", 1.264, 1.856, 7.648], ["Cu", 1.264, 5.398, 7.861], ["Cu", 1.264, 8.985, 8.058], ["Cu", 1.264, 12.594, 8.287], ["Cu", 1.264, 16.179, 8.554], ["Cu", 0.0, 0.009, 8.813], ["Cu", 0.0, 3.531, 9.036], ["Cu", 0.0, 7.098, 9.22], ["Cu", 0.0, 10.714, 9.412], ["Cu", 0.0, 14.321, 9.671], ["Cu", 0.0, 17.875, 9.959], ["Cu", 1.264, 1.681, 10.208], ["Cu", 1.264, 5.223, 10.39], ["Cu", 1.264, 8.826, 10.546], ["Cu", 1.264, 12.447, 10.775], ["Cu", 1.264, 16.024, 11.084], ["Cu", 1.264, 19.542, 11.382], ["Cu", 0.0, 3.364, 11.591], ["Cu", 0.0, 6.946, 11.722], ["Cu", 0.0, 10.567, 11.889], ["Cu", 0.0, 14.161, 12.179], ["Cu", 0.0, 17.687, 12.521], ["Cu", 1.264, 1.509, 12.78], ["Cu", 1.264, 5.085, 12.917], ["Cu", 1.264, 8.698, 13.017], ["Cu", 1.264, 12.29, 13.248], ["Cu", 1.264, 15.816, 13.628], ["Cu", 1.264, 19.337, 13.962], ["Cu", 0.0, 3.23, 14.148], ["Cu", 0.0, 6.84, 14.226], ["Cu", 0.0, 10.434, 14.381], ["Cu", 0.0, 13.957, 14.705], ["Cu", 0.0, 17.421, 15.081], ["Cu", 1.264, 1.358, 15.31], ["Cu", 1.264, 5.011, 15.415], ["Cu", 1.264, 8.629, 15.45], ["Cu", 1.264, 12.087, 15.702], ["Cu", 1.264, 15.446, 16.252], ["Cu", 1.264, 19.119, 16.523], ["Cu", 0.0, 3.14, 16.723], ["Cu", 0.0, 6.882, 16.772], ["Cu", 0.0, 13.476, 17.316], ["Cu", 0.0, 10.901, 17.411], ["Cu", 0.0, 17.159, 17.52], ["Cu", 1.264, 1.204, 17.731], ["Cu", 1.264, 8.814, 17.765], ["Cu", 1.264, 5.03, 17.803], ["Cu", 1.264, 12.13, 19.313], ["Cu", 0.0, 18.711, 19.398], ["Cu", 1.264, 3.199, 19.444], ["Cu", 0.0, 14.351, 19.528], ["Cu", 1.264, 16.499, 19.535], ["Cu", 0.0, 9.826, 19.639], ["Cu", 1.264, 7.498, 19.704], ["Cu", 0.0, 1.082, 19.782], ["Cu", 0.0, 5.36, 19.831], ["Cu", 0.0, 11.379, 21.535], ["Cu", 1.264, 13.548, 21.541], ["Cu", 1.264, 17.961, 21.56], ["Cu", 0.0, 15.758, 21.597], ["Cu", 1.264, 9.141, 21.681], ["Cu", 0.0, 2.618, 21.681], ["Cu", 0.0, 6.944, 21.779], ["Cu", 1.264, 0.393, 21.748], ["Cu", 1.264, 4.745, 21.815], ["Cu", 0.0, 12.836, 23.628], ["Cu", 1.264, 10.655, 23.658], ["Cu", 1.264, 15.014, 23.65], ["Cu", 0.0, 17.208, 23.656], ["Cu", 0.0, 8.454, 23.761], ["Cu", 1.264, 19.372, 23.754], ["Cu", 1.264, 1.869, 23.76], ["Cu", 1.264, 6.247, 23.823], ["Cu", 0.0, 4.042, 23.825], ["Cu", 1.264, 12.116, 25.723], ["Cu", 0.0, 14.294, 25.728], ["Cu", 0.0, 9.935, 25.764], ["Cu", 1.264, 16.474, 25.736], ["Cu", 1.264, 7.733, 25.827], ["Cu", 0.0, 18.649, 25.794], ["Cu", 0.0, 5.525, 25.862], ["Cu", 0.0, 1.135, 25.816], ["Cu", 1.264, 3.321, 25.856], ["Cu", 1.264, 4.798, 27.902], ["Cu", 0.0, 7.003, 27.885], ["Cu", 1.264, 9.203, 27.848], ["Cu", 0.0, 11.391, 27.818], ["Cu", 1.264, 13.57, 27.808], ["Cu", 0.0, 15.749, 27.816], ["Cu", 1.264, 17.927, 27.845], ["Cu", 1.264, 0.409, 27.868], ["Cu", 0.0, 2.599, 27.895], ["Cu", 1.264, 6.272, 29.94], ["Cu", 0.0, 8.471, 29.921], ["Cu", 1.264, 10.661, 29.901], ["Cu", 0.0, 12.846, 29.891], ["Cu", 1.264, 15.026, 29.893], ["Cu", 0.0, 17.207, 29.909], ["Cu", 1.264, 19.392, 29.924], ["Cu", 1.264, 1.875, 29.941], ["Cu", 0.0, 4.072, 29.948], ["Cu", 1.264, 7.735, 31.985], ["Cu", 0.0, 9.927, 31.978], ["Cu", 1.264, 12.114, 31.97], ["Cu", 0.0, 14.298, 31.971], ["Cu", 1.264, 16.481, 31.976], ["Cu", 0.0, 18.668, 31.983], ["Cu", 0.0, 1.15, 31.991], ["Cu", 1.264, 3.343, 31.995], ["Cu", 0.0, 5.539, 31.994]], "upper_crystal": {"fills_the_heights_above_A": 33.014, "vectors_A": [[1.2642, -2.1896, 0.0], [1.2642, 2.1896, 0.0], [0.0, 1.4598, 2.0644]], "atoms_A": [["Cu", 1.264, 3.353, 25.789]]}}, "run_times": ["r²SCAN relaxation between two leads, in our DFT code (189 atoms): 351 s on 32 vCPUs (AMD EPYC).", "r²SCAN transmission in our DFT code, in which at least one calculation stopped for want of memory (259 atoms): 533 s on 32 vCPUs (AMD EPYC).", "r²SCAN transmission in our DFT code (259 atoms): 371 s on one H100.", "PBEsol transmission in our DFT code (259 atoms): 4,599 s on 32 vCPUs (AMD EPYC).", "LAK transmission in our DFT code, in which at least one calculation stopped for want of memory: 589 s on 32 vCPUs (AMD EPYC).", "LAK transmission in our DFT code (259 atoms): 419 s on one H100."]}